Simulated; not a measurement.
{"formula": "CoP2", "space_group": "P2_1/c", "property": "point defect", "of": {"defect": "C on P's site", "site": ["P", "4e", 0.1607, 0.1279, 0.8187]}, "method": {"name": "r²SCAN supercell at one k-point, searched from several starting structures in PBEsol, corrected for its size, and set against HSE06's band edges", "program": "VASP 6.6.1, with our DFT code for the band edges and the permittivity, and pydefect 0.10.1 for the correction", "known_error": "Twenty-four acceptors' levels were 0.26 eV from measured ones on average, and mostly too deep; formation energies were 0.5 eV off for Schottky and Frenkel pairs, nearly all in halides, and a like calculation of neutral oxygen vacancies was 0.8 eV off."}, "notes": ["Charges from +1 to −1 were calculated, in a supercell of 72 atoms whose images lie 10.2 Å apart. There, at one mean-value k-point, away from Γ, VASP relaxed nine defect structures with PBEsol, and then, with r²SCAN, the best at each charge that the defect held. A relaxation stops, often at its first step in the second functional, once it is predicted to gain under 4 meV more in the first or 8 meV in the second, and that gain is counted. One that runs out of steps may have up to 50 meV left. The size correction (after Kumagai and Oba) uses a static permittivity of 27 to 34 by axis. Of two sites it is on the one that is lowest at a charge of −1, by 0.43 eV in PBEsol. Its other charges were started only there, and on another site its levels may differ.", "Aligned by the mean electrostatic potential, HSE06's valence-band top lies 0.35 eV below r²SCAN's, and its conduction-band bottom 0.12 eV below r²SCAN's, whose gap is 0.54 eV with the supercell's settings. Unless it is said below, a deep level stays put while those edges move, so its depth changes by that edge's shift.", "This method has missed carriers that trap themselves on low-spin Co in its oxides, so it may miss one on Co here, and a level near a band edge may in truth be deeper.", "Only the nearest neighbours are listed, so longer bonds may be left out. HSE06 may make the gap of a non-magnetic compound of Co far too wide, as it does pyrite's by over 1 eV, so levels may lie nearer one edge or both than is given. The edges' error also passes into the formation energies of charged states, and of those with a shallow or localised carrier."], "caution": "Some of these results are doubtful; see the notes after them.", "structure": {"cell": {"a": 5.519, "b": 5.523, "c": 5.586, "beta": 114.34}, "sites": [["Co", "4e", 0.2279, 0.0019, 0.2123], ["P", "4e", 0.1607, 0.1279, 0.8187], ["P", "4e", 0.3424, 0.6262, 0.1327]], "relaxed_in": "r²SCAN", "starting_structure": "a measured one from the Crystallography Open Database"}, "values": {"host_band_gap_eV": 0.77, "stable_charges": [0, -1], "further_charges_may_be_stable": true, "transition_levels": [{"charges": "0/-1", "above_valence_band_eV": null, "below_conduction_band_eV": null}], "formation_energy_with_fermi_level_at_valence_band_top_eV": {"0": null, "-1": 3.4}, "formation_energy_with_fermi_level_in_mid_gap_eV": 3.02, "growth_for_these_energies": {"favours_the_defect": "most", "chemical_potentials_from_elements_at_0_K_eV": {"C": 0.0, "P": -0.55}, "in_equilibrium_with": ["elemental C", "solid CoP from the Materials Project"]}, "unpaired_electrons": {"0": 1, "-1": 0}}, "ground_state": {"method": "r²SCAN", "program": "our DFT code", "energy_above_hull_meV_per_atom": 0, "magnetic_order": "none"}, "notes_on_the_results": {"notes": ["At a charge of 0 the hole has a wide orbital made of the band's own states, so that hole's energy is counted from the valence-band top, and moves with it from r²SCAN to HSE06. It isn't clear whether one of its orbitals shifts with a band edge from r²SCAN to HSE06, which leaves its acceptor level (between 0.05 and 0.39 eV above the valence-band top) unsettled.", "At a charge of −1, it has 1 P at 1.89 Å and 3 Co at 2.05 to 2.15 Å, where P had 3 Co at 2.20 Å and 1 P at 2.22 Å. At a charge of 0, with one unpaired electron and 63% of the atoms' spin on two Co, it has 1 P at 1.87 Å and 3 Co at 2.06 to 2.15 Å, where P had 3 Co at 2.20 Å and 1 P at 2.22 Å.", "These numbers aren't settled, and are only for information. With the Fermi level at the valence-band top, the formation energy came out at 3.36 eV at a charge of 0. Counted from the valence-band top, the runs put the level (0/−1) at 0.04 eV.", "With the Fermi level at the valence-band top, the formation energy is 3.48 eV at a charge of +1. By these runs that charge is never stable, and in a larger cell the defect may not keep it.", "The remaining notes are on the crystal's structure and ground state.", "Learned potentials relaxed some other structures of this formula and put them higher, and DFT didn't calculate them, so one may still be lower.", "At its size, the gap in r²SCAN is typically 20 to 40% too narrow, by our tests, and can be under half the real one."]}, "run_times": {"this_property": ["Our DFT code, r²SCAN single point (12 atoms, 60 k-points): 7 s on 4 vCPUs (AMD EPYC).", "Our DFT code, HSE06 single point with band energies (12 atoms, 90 k-points, bands at 9 k-points): 2.9 min on 16 vCPUs (AMD EPYC).", "Our DFT code, r²SCAN single point with band energies (12 atoms, 144 k-points, bands at 4 k-points): 14 s on 4 vCPUs (AMD EPYC).", "Our DFT code, r²SCAN DFPT Γ-point phonons, permittivity and Born charges with their ground state (12 atoms, 252 k-points, further k-points of its own for the field's response): 74 s on 16 vCPUs (AMD EPYC).", "pydefect, finite-size charge corrections, 9 runs: 2 to 3 s each on 4 vCPUs, summing to 20 s.", "Its runs, timed or not, include those on the perfect crystal, and any on an element, but not those behind its hull of competing phases."]}}